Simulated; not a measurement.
{"formula": "Ti6CuSn2", "space_group": "P-62m", "property": "orbital make-up of the electronic states", "method": {"name": "r²SCAN, with Löwdin's projections of the states", "program": "our DFT code", "known_error": "In our tests on 61 crystals, our DFT code and VASP agreed within 0.05 eV on a centre and 1 point on a share nine times in ten, but another choice of orbitals often changes a share by 10 to 60% of itself, and typically moves a centre by 0.1 eV, or by 0.3 for an early metal's d and 0.7 for a metal's p."}, "notes": ["Our DFT code projects the states on free atoms' orbitals, made orthogonal by Löwdin's method, and our own script averages over energy, so counts and shares are approximate.", "A shell's centre is the mean energy of the middle 80% of its filled states, over all its element's atoms, and its marks are the means around their 10% and 90% points. Its count includes its share of the bonds, so a formally empty shell has one too.", "Energies are from the Fermi level, and states are counted down to −12 eV, or −17 for Ti 3d, Sn 5s and Sn 5p. A shell may have gaps between its marks, so its centre is a mean and needn't be a level. Weight in a distant band can pull a mark far out, and the centre too.", "Densities of states are of both spins, and are converged to about 5%, except beside narrow peaks and in dips. Those at the Fermi level are averaged over about 0.1 eV, so beside a steep edge they take in its tail.", "The rest of the states lies in shells that aren't named, such as most elements' outer s, or in no orbital, as between the atoms. Most metals' empty p shells aren't projected on, so their neighbours' counts and shares take in part of that weight.", "These states are calculated without spin–orbit coupling, which would split Sn 5p.", "The remaining notes are on the crystal's structure and ground state.", "r²SCAN can give a metal moments that are too large, or that the real one lacks, and can choose the wrong order."], "caution": "The crystal's structure or ground state is in some doubt; see the notes after the results.", "structure": {"cell": {"a": 7.412, "c": 3.378}, "sites": [["Ti", "3f", 0.3824, 0, 0], ["Ti", "3g", 0.7511, 0, 0.5], ["Cu", "1a", 0, 0, 0], ["Sn", "2d", "1/3", "2/3", 0.5]], "relaxed_in": "r²SCAN", "starting_structure": "a calculated one from the Alexandria database"}, "values": {"filled_shells": {"Ti 3d": {"electrons_per_atom": 2.9, "centre_eV": -1.3, "lower_mark_eV": -3.8, "upper_mark_eV": -0.3}, "Cu 3d": {"electrons_per_atom": 9.5, "centre_eV": -4.01, "lower_mark_eV": -4.3, "upper_mark_eV": -3.4}, "Sn 5s": {"electrons_per_atom": 1.4, "centre_eV": -8.03, "lower_mark_eV": -9.4, "upper_mark_eV": -4.6}, "Sn 5p": {"electrons_per_atom": 3.2, "centre_eV": -2.94, "lower_mark_eV": -5.1, "upper_mark_eV": -1.2}}, "states_at_the_fermi_level_per_eV_per_atom": 0.61, "mean_states_per_eV_per_atom_in_ranges_from_the_fermi_level": {"−1.5 to 0 eV": 1.09, "−0.3 to 0 eV": 0.75, "0 to 0.3 eV": 0.81, "0 to 1.5 eV": 1.03}, "shares_at_the_fermi_level_percent": {"Ti 3d": 87, "Sn 5p": 5, "Cu 3d": 2, "the rest": 6}, "states_at_the_fermi_level_per_eV_per_atom_of_its_element": {"Ti 3d": 0.8, "Cu 3d": 0.1, "Sn 5s": 0.007, "Sn 5p": 0.14}}, "ground_state": {"method": "r²SCAN", "program": "our DFT code", "energy_above_hull_meV_per_atom": 73, "magnetic_order": "antiferromagnetic"}, "notes_on_the_results": {"notes": ["Within 1.5 eV of the Fermi level the density of states, per eV and atom and averaged over about 0.1 eV, is highest (2.01) at −0.70 eV. It stays above half of that from −0.93 to −0.43 eV. Within 1.5 eV of the Fermi level it is lowest (0.61) at the Fermi level.", "The remaining notes are on the crystal's structure and ground state.", "In its magnetic order, a distortion shifts atoms by up to 0.03 Å, which is averaged out in the structure that is given."]}, "run_times": {"this_property": ["Our DFT code, r²SCAN single point with density of states (18 atoms, 6×6×6 k-mesh, 10×10×10 k-mesh for the density of states, spin-polarised): 1.7 min on 16 vCPUs (AMD EPYC)."]}}